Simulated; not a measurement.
{"formula": "FePd2Cu2", "space_group": "C2/m", "property": "plasma frequency and Fermi velocity", "method": {"name": "r²SCAN", "program": "The DFT code and BoltzTraP2 26.3.1", "known_error": "In our tests on 28 metals, its plasma frequencies missed the measured ones by 13% in the median and were mostly too high, most of all in the magnets Fe and FeSn, at 1.7 and 2.6 times the measured."}, "notes": ["BoltzTraP2 interpolated the bands from 6689 irreducible k-points. The sums over the Fermi surface are at 300 K, without spin–orbit coupling. The plasma frequency is Drude's, unscreened. All electrons are taken to have one mean free path λ, which isn't calculated. Correlations that make electrons heavier are left out.", "These are the figures of the magnetic order that is given, and can change much with that order.", "The remaining notes are on the crystal's structure and ground state.", "r²SCAN puts the magnetic metals Cr, Fe and Co too low in energy beside many of their compounds, so one that has been made can seem unstable, most of all where that element is among its competing phases.", "r²SCAN can give a metal moments that are too large, or that the real one lacks, and can choose the wrong order."], "values": {"plasma_frequency_eV": 5.78, "rms_fermi_velocity_1e5_m_per_s": 6.26, "resistivity_times_mean_free_path_1e-16_ohm_m2": 10.9, "lowest_plasma_frequency_eV": 5.53, "highest_plasma_frequency_eV": 5.95, "resistivity_times_mean_free_path_along_best_axis_1e-16_ohm_m2": 9.88, "resistivity_times_mean_free_path_along_worst_axis_1e-16_ohm_m2": 12.9, "spin_polarisation_of_current_percent": 61}, "structure": {"cell": {"a": 8.209, "b": 3.744, "c": 5.778, "beta": 132.3}, "sites": [["Fe", "2a", 0, 0, 0], ["Pd", "4i", 0.4064, 0, 0.1976], ["Cu", "4i", 0.1961, 0, 0.59]], "relaxed_in": "r²SCAN", "starting_structure": "a calculated one from the Alexandria database"}, "ground_state": {"method": "r²SCAN", "program": "dft", "energy_above_hull_meV_per_atom": 53, "magnetic_order": "ferromagnetic"}, "notes_on_the_results": {"notes": ["The plasma frequency is 5.95 eV along b, 5.85 at 14° from the normal to the bc plane and 5.53 at 14° from c, with a root mean square of 5.78.", "The resistivity times λ is 9.88 × 10⁻¹⁶ Ω m² along b, 10.5 at 9° from the normal to the ab plane and 12.9 at 9° from a, with a harmonic mean of 10.9.", "The mean plasma frequency is 5.19 eV for the majority spin and 2.55 eV for the minority spin, which add in squares. In these sums the two spins have 0.14 and 0.29 states per eV and atom, with root-mean-square velocities of 9.71 and 3.39 × 10⁵ m/s. With one relaxation time, the current's spin polarisation is 61%, in favour of the majority spin."]}, "run_times": {"this_property": ["r²SCAN single point with band energies, 20 runs (5 atoms, 1,296 k-points, spin-polarised): from 11 s (bands at 595 k-points) to 26 s (bands at 668 k-points) on 16 vCPUs (AMD EPYC), summing to 6.6 min.", "BoltzTraP2, band interpolation and Boltzmann transport, 3 runs (5 atoms): from 21 s (8 bands, 328 irreducible k-points) to 51 s (9 bands, 2,380 irreducible k-points) on 4 vCPUs (AMD EPYC), summing to 98 s.", "BoltzTraP2, band interpolation and Boltzmann transport (5 atoms, 9 bands, 6,689 irreducible k-points): 2.0 min on 32 vCPUs (AMD EPYC).", "Together these used 2.9 vCPU-hours."]}}